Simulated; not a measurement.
{"formula": "Y4NiTe", "space_group": "Pnma", "property": "magnetic ground state among collinear orders", "method": {"name": "r²SCAN", "program": "dft", "known_error": "On metals of V to Ni other than oxides and halides in our tests, it told rightly whether a magnet has a net moment or is an antiferromagnet in 82 of 96, made strong magnets' net moments 14% too large on average, and gave moments to 13 of 22 that have no magnetic order. Its competing phases and elements may have used any of our builds. Put on one zero, their energies agreed within 0.13 meV per atom in nine of ten, but about one magnetic run in fifty ended in another state."}, "notes": ["The moments are spins alone, and a site's is that within a sphere whose radius is about 0.4 of its atom's shortest bond.", "A label such as Y1 counts that element's sites, in the structure's order.", "The values with spin–orbit coupling rest on a further run, with no atom moved and the spins started along c. All the others leave it out.", "The polarisation is averaged over about 0.1 eV.", "Moments that are too large can reverse the polarisation's sign, as they do in iron.", "In our tests r²SCAN made most magnetic metals' net moments too large, a few by over half. A weak moment can be several times too large, and even a large one may not be real."], "caution": "Some of these results are doubtful; see the notes after them.", "structure": {"cell": {"a": 8.361, "b": 3.92, "c": 19.244}, "sites": [["Y", "4c", -0.0006, 0.25, 0.0685], ["Y", "4c", 0.363, 0.25, 0.9499], ["Y", "4c", 0.3459, 0.25, 0.1439], ["Y", "4c", 0.4742, 0.25, 0.7178], ["Ni", "4c", 0.2619, 0.25, 0.5505], ["Te", "4c", 0.2282, 0.25, 0.3128]], "relaxed_in": "r²SCAN", "starting_structure": "a calculated one from the Alexandria database"}, "values": {"magnetic_order": "ferromagnetic", "kind_of_order_is_decided_in_this_method": true, "net_moment_μB_per_formula_unit": 1.57, "magnetisation_T": 0.12, "site_moments_μB": {"Y1": 0.03, "Y2": 0.15, "Y3": 0.11, "Y4": 0.17, "Ni": 0.21}, "spin_polarisation_at_fermi_level_percent": 7, "with_spin_orbit": {"sizes_of_spin_moments_μB": {"Y": {"from": 0.03, "to": 0.16}, "Ni": 0.2}, "net_spin_moment_μB_per_formula_unit": 1.53}, "without_it_on_the_same_k_points": {"sizes_of_spin_moments_μB": {"Y": {"from": 0.03, "to": 0.16}, "Ni": 0.2}, "net_spin_moment_μB_per_formula_unit": 1.53}, "list_of_orders": [{"order": "parallel spins (0.2 μB on only half of the Y)", "energy_meV_per_magnetic_atom": 0}, {"order": "another order (0.2 μB on only half of the Y)", "energy_meV_per_magnetic_atom": 5.7}, {"order": "spins opposed in none of the Ni–Y2 pairs at 2.95 Å, none of the Y2–Y2 pairs at 3.58 Å and all of the Ni–Y4 pairs at 5.95 Å (0.2 μB on only half of the Y and 0.2 μB on only 3/4 of the Ni)", "energy_meV_per_magnetic_atom": 7.1}]}, "ground_state": {"method": "r²SCAN", "program": "dft", "energy_above_hull_meV_per_atom": 36}, "notes_on_the_results": {"notes": ["By their coarse meshes of k-points, the list's energies can be several meV off.", "The pairs that Te bridges at over 140° are Y–Te–Y at 6.18 Å (143°) and 6.45 Å (144°).", "This is the lowest state found from 41 collinear starts. The list's distances and energies, per magnetic atom, are from rougher runs with fewer k-points, on the structure relaxed from parallel spins. With the two compared states relaxed and with the full k-points, the best other state lies 4.8 meV per magnetic atom higher. The list leaves out further states, from +8.9 up. The atoms that count as magnetic here are 3/4 of the Y and all of the Ni."]}}